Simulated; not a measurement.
{"formula": "ZrAgAl", "space_group": "P-6m2", "property": "surface energy and work function", "of": {"face": "(1 0 -1 1)", "terminations": ["Ag, with Zr at 0.41 Å beneath it as cut", "Al, with Zr at 0.41 Å beneath it as cut"]}, "method": {"name": "r²SCAN on a slab", "program": "dft", "known_error": "In our r²SCAN tests, work functions were 0.2 eV too low on average and up to 0.7 (37 faces of 16 crystals), and five elements' mean surface energies within 21% of measurement; compounds' are untested."}, "notes": ["The surface stress is rough: in our test on one face of a metal, it went from 0.8 to 1.9 N/m with the mesh and the thickness.", "The cut breaks 13.2 Zr–Ag (3.05 Å), 13.2 Zr–Al (3.05 Å), 4.4 Ag–Ag (3.17 Å), 4.4 Ag–Al (2.60 Å), 4.4 Al–Al (3.17 Å) and 4.4 Zr–Zr (3.17 Å) bonds per nm², for the two new faces together.", "The slab's two sides differ, so its energy and stress are their means, and any pair of numbers is in the order of the terminations.", "The slab is bare and stoichiometric. A learned potential (PET-OMat) chose its cut and starting positions, from which r²SCAN relaxed it, with its middle held. A reconstruction may have been missed, and no other thickness was tried."], "caution": "The crystal's structure or ground state is in some doubt; see the notes after the results.", "values": {"mean_surface_energy_J_per_m2": 1.54, "work_function_eV": [3.95, 4.15], "mean_tensile_surface_stress_averaged_over_directions_N_per_m": 0.8, "outer_atoms_move_out_from_slab_middle_A": [{"Ag": -0.15}, {"Al": -0.2}]}, "structure": {"cell": {"a": 4.508, "c": 3.174}, "sites": [["Zr", "1a", 0, 0, 0], ["Ag", "1d", "1/3", "2/3", 0.5], ["Al", "1f", "2/3", "1/3", 0.5]], "relaxed_in": "r²SCAN", "starting_structure": "a calculated one from the Alexandria database", "slab": {"atoms": 18, "thickness_A": 14.8, "surface_cell": {"a": 4.51, "b": 5.51, "gamma": 65.9}}}, "ground_state": {"method": "r²SCAN", "program": "dft", "energy_above_hull_meV_per_atom": 47, "magnetic_order": "none"}, "notes_on_the_results": {"notes": ["The remaining notes are on the crystal's structure and ground state.", "Another structure of this formula, one built by analogy with a form of ZrCuAl, in space group Imma, lies 16 meV per atom below the crystal."]}, "run_times": {"this_property": ["The learned potential PET-OMat, first guess at the structure, which DFT may not use (3 atoms): 7 s on 4 vCPUs (Intel Xeon).", "The learned potential PET-OMat, screening and relaxations of candidate slabs, 3 runs (at most 112 atoms): from 20 s (1 face) to 84 s (11 faces) on 16 vCPUs (AMD EPYC), summing to 2.1 min.", "r²SCAN relaxation in a fixed cell, 5 runs (cell with vacuum): from 17 s (15 atoms, 64 k-points, 4 steps) to 88 s (30 atoms, 40 k-points, 6 steps) on 16 vCPUs (Intel Xeon), summing to 3.9 min.", "r²SCAN single point, 6 runs: from 12 s (18 atoms, 144 k-points, cell with vacuum) to 72 s (24 atoms, 108 k-points, cell with vacuum) on 16 vCPUs, summing to 2.8 min.", "r²SCAN single point, 4 runs: from 14 s (3 atoms, 3,024 k-points) to 55 s (3 atoms, 3,888 k-points) on 4 vCPUs (Intel Xeon), summing to 2.8 min.", "Together these used 2.6 vCPU-hours.", "These runs were for 5 cuts of its faces together."]}}